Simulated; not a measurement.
{"formula": "C6H3N2SBr", "space_group": "P-1", "property": "band gap", "method": {"name": "HSE06, without phonons or spin–orbit coupling, but for the values that name the coupling", "program": "dft", "known_error": ""}, "notes": ["HSE06's band edges were sought on its k-mesh, at points where the ground state's bands lie at or near their edges, and where its own levels pointed to a narrower gap. So a place that symmetry doesn't fix is usually taken from those bands, and is only rough.", "Coordinates of k are in the reciprocal axes of the conventional cell."], "structure": {"cell": {"a": 6.982, "b": 7.142, "c": 7.582, "alpha": 68.84, "beta": 76.25, "gamma": 69.36}, "sites": [["C", "2i", 0.1661, 0.0702, 0.2378], ["C", "2i", 0.1914, 0.2553, 0.0927], ["C", "2i", 0.2012, 0.8892, 0.1953], ["C", "2i", 0.2539, 0.2609, 0.9057], ["C", "2i", 0.2625, 0.8874, 0.0043], ["C", "2i", 0.2908, 0.0762, 0.8589], ["H", "2i", 0.1224, 0.0733, 0.3839], ["H", "2i", 0.1641, 0.3949, 0.1322], ["H", "2i", 0.2769, 0.4016, 0.7961], ["N", "2i", 0.3053, 0.7253, 0.9374], ["N", "2i", 0.3563, 0.0499, 0.6852], ["S", "2i", 0.378, 0.8088, 0.7125], ["Br", "2i", 0.1789, 0.6375, 0.3869]], "relaxed_in": "r²SCAN+rVV10", "starting_structure": "a measured one from the Crystallography Open Database"}, "values": {"band_gap_eV": 3.24, "gap_type": "indirect", "valence_top_at": "Γ", "conduction_bottom_at": "zone-boundary point k = (0.5, 0.5, 0)", "least_direct_gap_eV": 3.3, "least_direct_gap_at": "near k = (0.21, 0.1, 0.08)", "band_gap_with_spin_orbit_eV": 3.24}, "ground_state": {"method": "r²SCAN+rVV10", "program": "dft", "energy_above_hull_meV_per_atom": 332, "band_gap_eV": 2.56, "magnetic_order": "none"}, "notes_on_the_results": {"notes": ["Spin–orbit coupling doesn't change the gap in r²SCAN on this structure, and so is taken not to change HSE06's."]}, "run_times": {"this_property": ["HSE06 single point with band energies (26 atoms, 36 k-points, bands at 8 k-points): 27 s on 16 vCPUs (AMD EPYC).", "r²SCAN single point, 2 runs (26 atoms): 5 s (36 k-points) and 12 s (120 k-points) on 16 vCPUs (AMD EPYC).", "r²SCAN single point with band energies, 3 runs (26 atoms, 36 k-points): from 7 s (bands at 44 k-points) to 12 s (bands at 145 k-points) on 16 vCPUs (AMD EPYC), summing to 26 s.", "r²SCAN+SOC single point with band energies (26 atoms, 36 k-points, with a search for the band edges over many further k-points): 15 s on 16 vCPUs (AMD EPYC).", "Together these used 23 vCPU-minutes.", "Of these, the runs added for a study of the band edges with spin–orbit coupling (methods run: r²SCAN, r²SCAN+SOC) used 15 vCPU-minutes.", "A calculation may also rest on runs that weren't added for it."]}}